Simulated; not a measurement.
{"title": "Co-reactant's ligand exchange, on α-cristobalite SiO₂(101) with 4.9 single silanols per nm²: first MgCp₂ binds at O–H and loses Cp as CpH; and in this step H₂ replaces the grafted group's Cp with H, releasing CpH", "sort": "co-reactant's ligand exchange", "process": "Steps of this sort occur in a co-reactant's half-cycle of atomic layer deposition. These molecules and this surface are one of many combinations that were calculated for comparison, and need not be a working process.", "equation": "O–Mg(C₅H₅)* + H₂ → O–MgH* + CpH", "notation": "A star marks what is bound to the surface. The atoms before a grafted atom count the surface's hydrogens that its ligands have taken, and it may be bonded to more. Cp is cyclopentadienyl.", "surface": "α-cristobalite SiO₂(101) with 4.9 single silanols per nm², carrying the product of O–H* + MgCp₂ → O–Mg(C₅H₅)* + CpH. Its Mg atom is bonded to one O and one OH of the face's own", "molecules": ["MgCp₂, bis(cyclopentadienyl)magnesium", "H₂, hydrogen", "CpH, cyclopentadiene"], "series": [{"series": "on α-cristobalite SiO₂(101) with 4.9 single silanols per nm²: first M(C₅H₅)₂ binds at O–H and loses Cp as CpH; and in this step H₂ replaces the grafted group's Cp with H, releasing CpH", "what_changes": "the central atom M", "here": "Mg"}, {"series": "on α-cristobalite SiO₂(101) with 4.9 single silanols per nm²: first MgCp₂ binds at O–H and loses Cp as CpH; and in this step HY replaces the grafted group's Cp with Y, releasing CpH", "what_changes": "the molecule HY", "here": "H₂"}], "method": {"slab": "The slab was cut from the bulk crystal, with two sheets of tetrahedra. Its lowest layers are held at the bulk's places, and their cut bonds are capped with H. Its top was annealed with the learned potential PET-MAD-S 1.6, and r²SCAN+rVV10 then chose among several forms. The cell has r²SCAN+rVV10's own lattice constants. For this record DFT relaxed all but the 40 held atoms of the slab's 122 (MgSi₃₂C₅H₂₀O₆₄), in a periodic cell of 12.86 by 12.86 Å at 99° (1.63 nm²) that is 25 Å high. Any DFT that went into making the slab beforehand, as for its lattice constants, was done in our DFT code, another plane-wave PAW code.", "dft": "Plane-wave PAW DFT in VASP 6.6.1, with a cutoff of 500 eV, the Γ point alone, Gaussian smearing of 0.01 eV and a dipole correction. Each gas is one molecule in a box, at the same cutoff. The PAW datasets are VASP's C_GW_new, H_GW, Mg, O_GW_new and Si, whose projectors are applied in real space on slabs. Structures were converged on r²SCAN+rVV10's own forces, to 0.03 eV/Å unless a doubt says otherwise, by our optimiser, in which a learned potential only chooses the next point. Each energy is then a single point from a fresh start, with its total moment held at a whole number. Where a closed shell on a slab had orbitals that polarise easily, or a narrow gap, a start with opposed moments was tried too, and a triplet if that won, if the gap was narrow or, in r²SCAN+rVV10, if one atom had filled and empty levels close together. A molecule with a small gap was tried at other total moments. Other methods began from r²SCAN+rVV10's moments, and on a slab kept an open shell's total. The lowest state is given, and that search can miss a lower one. The values in HSE06-D3(BJ), rev-vdW-DF2 and RPBE are such single points on r²SCAN+rVV10's structures, and not those methods' own minima or saddles. RPBE has no dispersion term, so can put a state that dispersion binds, as it does a large adsorbed molecule, far too high. Short launches in RPBE start each run, seed its spins, and print the charges of r²SCAN+rVV10's orbitals, which they then hold still. Their energies and forces, of which VASP can warn, aren't used.", "search": "Paths were searched with the potential PET-MAD (PET-MAD-S 1.6, learned from r²SCAN without spin), with D3(BJ) added. From 2 choices of reacting atoms it relaxed 204 poses with the bonds half made, tried to climb from 16 of them to saddles, and drove the bonds from 20 other starts, and found 36 paths, repeats included. A second learned potential made 136 further searches for saddles and relaxed 200 poses of the adsorbed gas. The path that is given began as the second potential's proposal. 5 of the lowest paths were then tried in DFT. The record gives one that runs downhill from the gas if there is one, and otherwise the lowest, preferring those without side reactions. Each saddle has a negative curvature in DFT, and was followed down on both sides. A lower path, or another reaction altogether, may exist. Any barrier between the gas and the path's start wasn't searched for in DFT.", "clusters": "A value “on a cluster” is the slab's in HSE06-D3(BJ), plus the named method's less HSE06-D3(BJ)'s on C5H14MgO3Si2, which is cut from each structure around the reacting atoms, with H on its 6 cut bonds. A gas is its own cluster. Those runs are PySCF's, all-electron and scalar-relativistic (X2C), with density fitting and no counterpoise correction. The functionals are in x2c-TZVPPall with added diffuse functions, and the VV10 and rVV10 terms are evaluated on densities that were converged without them. CCSD(T) is on restricted Hartree–Fock orbitals in x2c-TZVPPall, with a frozen core, and without the empty natural orbitals that MP2 and HSE06 hardly fill. MP2 adds those orbitals and the step to x2c-QZVPPall with diffuse functions, without extrapolating. Whatever the cluster leaves out, such as most of a molecule's binding by dispersion, stays the hybrid's. As a test of the cut, the change from r²SCAN+rVV10 to HSE06-D3(BJ) in the barrier differs by 0.01 eV between cluster and slab, or 1% of that value. In six other cases, ωB97M-V's values on a cluster lay a mean 0.07 eV (6%) from its values on the whole slab in our DFT code, mostly binding more, and 0.19 eV (25%) for one adsorption.", "zero_point_terms": "They are harmonic, from the vibrations of 13 atoms at and around the reacting bonds, with all the others held. Each is for r²SCAN+rVV10's own states, and needn't suit a method whose value is between others. DFT's are from central differences of 0.03 Å, which soften the turning of an X–H, so that a free H₂'s or HF's reads up to about 200i cm⁻¹. "}, "known_errors": ["This sort of step missed our check against measurements. Against 4 measured apparent activation energies, of silanes with silica's OH and of water with Al–CH₃, with zero-point terms added, r²SCAN+rVV10 was off by 0.27 eV on average (31% of their mean size), and too low in 2. On the same structures the error was 0.26 eV (30%) in HSE06-D3(BJ), 0.28 eV (33%) in rev-vdW-DF2, 0.48 eV (56%) in RPBE. Of 5 differences over 0.3 eV between those cases, r²SCAN+rVV10 had the right sign in 3, and was off by 0.45 eV (55%) on average. One reference was measured in supercritical CO₂, and one is our slope through two measured rates. No barrier of a metal precursor, or on a nitride, was checked. As a rough test of energies, one molecule's ligand exchanges in r²SCAN+rVV10 released this share of a whole cycle's measured heat, which includes the film's condensation: 72% for Al₂O₃. These checks, and any counts of repeated searches, are from calculations in our DFT code, another code. On our DFT code's structures for 81 cases, VASP's barriers and energies differed from that code's by a mean 0.016 eV in r²SCAN+rVV10 (1.4% of their mean size), by 0.009 eV or less in HSE06-D3(BJ) and RPBE (under 1%), and by 0.031 eV in rev-vdW-DF2 (3%). In the 38 quickest of 64 cases that were repeated whole, r²SCAN+rVV10's values differed by a median 0.013 eV (1%). But three of those searches ended with another path or site, and had values up to fourfold, or 1.5 eV, apart.", "In 97 random steps of this kind, searched with one potential, a second search with twice the tries found a path more than 0.1 eV lower, or one with no barrier, in 16, where barriers averaged 0.9 eV. Three slower ones hadn't ended, and neither search can find a mechanism that wasn't among its routes.", "In our DFT code, a finer k-mesh moved barriers and reaction energies by under 0.01 eV on average (under 1%), and by 0.17 eV at most.", "Energies are electronic ones, extrapolated to no smearing, with no zero-point, thermal or entropy terms and no spin–orbit coupling. They hold for this slab and coverage, and the slab's size wasn't varied for this case."], "reacting_bonds": {"site_and_mechanism": "at the grafted Mg, with the molecule's hydrogen going straight to the C₅H₅", "bonds_to_form": ["H124–C114", "Mg112–H123"], "bonds_to_break": ["H123–H124"], "bonds_free_to_break_or_stay": ["Mg112–C113", "Mg112–C114", "Mg112–C115", "Mg112–C116", "Mg112–C117"]}, "outcome": "One saddle was found on the path. The path's largest rise is from the path's start to the products apart.", "values": [{"quantity": "barrier", "definition": "The energy of the saddle less that of the path's start.", "eV": {"r²SCAN+rVV10": 1.15, "CCSD(T) on a cluster": 1.35, "HSE06-D3(BJ)": 1.15, "rev-vdW-DF2": 1.07, "RPBE": 0.96, "ωB97M-V on a cluster": 1.32}, "agreement": "The slab's 3 methods with dispersion span 0.08 eV, or 7% of r²SCAN+rVV10's value.", "zero_point_term_to_add_eV": {"r²SCAN+rVV10": 0.0}}, {"quantity": "saddle's energy from the gas", "definition": "The energy of the saddle less that of the reactants apart. It's negative where the saddle lies below the gas's level.", "eV": {"r²SCAN+rVV10": 1.07, "CCSD(T) on a cluster": 1.29, "HSE06-D3(BJ)": 1.08, "rev-vdW-DF2": 1.02, "RPBE": 1.13, "ωB97M-V on a cluster": 1.25}, "agreement": "The slab's 3 methods with dispersion agree on the sign, and span 0.06 eV, or 6% of r²SCAN+rVV10's value. RPBE, without dispersion, has the same sign as r²SCAN+rVV10.", "zero_point_term_to_add_eV": {"r²SCAN+rVV10": 0.08}}, {"quantity": "reverse barrier", "definition": "The energy of the saddle less that of the path's end.", "eV": {"r²SCAN+rVV10": 0.39, "CCSD(T) on a cluster": 0.71, "HSE06-D3(BJ)": 0.48, "rev-vdW-DF2": 0.41, "RPBE": 0.4, "ωB97M-V on a cluster": 0.71}, "agreement": "The slab's 3 methods with dispersion span 0.09 eV, or 23% of r²SCAN+rVV10's value.", "zero_point_term_to_add_eV": {"r²SCAN+rVV10": -0.11}}, {"quantity": "largest rise", "definition": "Each method's own largest rise from one state to a later one, between the reactants and the products, among the states that it calculated. In r²SCAN+rVV10 it's from the path's start to the products apart.", "eV": {"r²SCAN+rVV10": 1.45, "CCSD(T) on a cluster": 1.35, "HSE06-D3(BJ)": 1.34, "rev-vdW-DF2": 1.26, "RPBE": 1.13, "ωB97M-V on a cluster": 1.32}, "agreement": "The slab's 3 methods with dispersion span 0.19 eV, or 13% of r²SCAN+rVV10's value.", "zero_point_term_to_add_eV": {"r²SCAN+rVV10": 0.08}}, {"quantity": "adsorption energy", "definition": "The energy of the path's start less that of the reactants apart. It's negative where the gas binds, before it reacts. Only places near the reacting sites were searched.", "eV": {"r²SCAN+rVV10": -0.08, "CCSD(T) on a cluster": -0.05, "HSE06-D3(BJ)": -0.07, "rev-vdW-DF2": -0.05, "RPBE": 0.17, "ωB97M-V on a cluster": -0.07}, "agreement": "The slab's 3 methods with dispersion agree on the sign, and span 0.03 eV. RPBE, without dispersion, has the opposite sign to r²SCAN+rVV10.", "zero_point_term_to_add_eV": {"r²SCAN+rVV10": 0.08}}, {"quantity": "reaction energy", "definition": "The energy of the products apart less that of the reactants apart. It's negative where the step releases energy. The surface after was relaxed from this path's end, and may not be in its lowest form.", "eV": {"r²SCAN+rVV10": 1.36, "CCSD(T) on a cluster": 1.27, "HSE06-D3(BJ)": 1.27, "rev-vdW-DF2": 1.2, "RPBE": 0.97, "ωB97M-V on a cluster": 1.22}, "agreement": "The slab's 3 methods with dispersion agree on the sign, and span 0.16 eV, or 12% of r²SCAN+rVV10's value. RPBE, without dispersion, has the same sign as r²SCAN+rVV10.", "zero_point_term_to_add_eV": {"r²SCAN+rVV10": 0.16}}, {"quantity": "reaction energy before anything leaves", "definition": "The energy of the path's end less that of the reactants apart.", "eV": {"r²SCAN+rVV10": 0.68, "CCSD(T) on a cluster": 0.59, "HSE06-D3(BJ)": 0.6, "rev-vdW-DF2": 0.61, "RPBE": 0.74, "ωB97M-V on a cluster": 0.54}, "agreement": "The slab's 3 methods with dispersion agree on the sign, and span 0.08 eV, or 12% of r²SCAN+rVV10's value. RPBE, without dispersion, has the same sign as r²SCAN+rVV10.", "zero_point_term_to_add_eV": {"r²SCAN+rVV10": 0.19}}, {"quantity": "desorption energy of what leaves", "definition": "The energy of the products apart less that of the path's end. It includes the surface's relaxation afterwards, and no barrier to it was searched for.", "eV": {"r²SCAN+rVV10": 0.69, "CCSD(T) on a cluster": 0.68, "HSE06-D3(BJ)": 0.67, "rev-vdW-DF2": 0.6, "RPBE": 0.23, "ωB97M-V on a cluster": 0.68}, "agreement": "The slab's 3 methods with dispersion agree on the sign, and span 0.09 eV, or 13% of r²SCAN+rVV10's value. RPBE, without dispersion, has the same sign as r²SCAN+rVV10.", "zero_point_term_to_add_eV": {"r²SCAN+rVV10": -0.03}}], "rate_constants": {"about": "log₁₀ of rates in s⁻¹ over one saddle at one site, by harmonic transition-state theory. Each takes its method's energies, and r²SCAN+rVV10's quantum vibrations of the atoms that the zero-point terms cover, with those under 50 cm⁻¹ raised to that. The spread is that of the methods with dispersion. It isn't the whole error, since tunnelling, other paths, anharmonic motion and the other atoms' entropy are left out. None is given where a barrier is too low for the theory, or from a molecule that the method binds by under 3kT. They haven't been checked against measurements, and aren't rates of growth or etching.", "tables": [{"of": "From the gas over the saddle. It's for a free site and an ideal gas at 1 Torr, and holds while adsorbed molecules mostly desorb again. None is given where they would mostly fill the site. The products lie above this saddle, so the whole step can be far slower.", "rates": [{"celsius": 100, "log10_per_second": {"r²SCAN+rVV10": -11.0, "CCSD(T) on a cluster": -14.0, "HSE06-D3(BJ)": -11.0, "rev-vdW-DF2": -10.3, "RPBE": -11.8, "ωB97M-V on a cluster": -13.4}, "spread_in_decades": 3.7}, {"celsius": 200, "log10_per_second": {"r²SCAN+rVV10": -7.9, "CCSD(T) on a cluster": -10.3, "HSE06-D3(BJ)": -7.9, "rev-vdW-DF2": -7.3, "RPBE": -8.5, "ωB97M-V on a cluster": -9.8}, "spread_in_decades": 3.0}, {"celsius": 300, "log10_per_second": {"r²SCAN+rVV10": -5.9, "CCSD(T) on a cluster": -7.8, "HSE06-D3(BJ)": -5.9, "rev-vdW-DF2": -5.4, "RPBE": -6.4, "ωB97M-V on a cluster": -7.5}, "spread_in_decades": 2.4}, {"celsius": 400, "log10_per_second": {"r²SCAN+rVV10": -4.5, "CCSD(T) on a cluster": -6.1, "HSE06-D3(BJ)": -4.5, "rev-vdW-DF2": -4.1, "RPBE": -4.9, "ωB97M-V on a cluster": -5.8}, "spread_in_decades": 2.0}]}, {"of": "Backwards from the path's end over the saddle. The molecule can desorb instead, so this doesn't rank gases by how readily they react.", "rates": [{"celsius": 100, "log10_per_second": {"r²SCAN+rVV10": 8.4, "CCSD(T) on a cluster": 4.1, "HSE06-D3(BJ)": 7.3, "rev-vdW-DF2": 8.1, "RPBE": 8.3, "ωB97M-V on a cluster": 4.1}, "spread_in_decades": 4.3}, {"celsius": 200, "log10_per_second": {"r²SCAN+rVV10": 9.2, "CCSD(T) on a cluster": 5.8, "HSE06-D3(BJ)": 8.3, "rev-vdW-DF2": 9.0, "RPBE": 9.2, "ωB97M-V on a cluster": 5.8}, "spread_in_decades": 3.4}, {"celsius": 300, "log10_per_second": {"r²SCAN+rVV10": 9.7, "CCSD(T) on a cluster": 7.0, "HSE06-D3(BJ)": 9.0, "rev-vdW-DF2": 9.6, "RPBE": 9.7, "ωB97M-V on a cluster": 6.9}, "spread_in_decades": 2.8}, {"celsius": 400, "log10_per_second": {"r²SCAN+rVV10": 10.1, "CCSD(T) on a cluster": 7.8, "HSE06-D3(BJ)": 9.5, "rev-vdW-DF2": 10.0, "RPBE": 10.1, "ωB97M-V on a cluster": 7.7}, "spread_in_decades": 2.4}]}]}, "notes": ["A separate search over sites and conformers found no product of this equation alone that lies more than 0.05 eV below this path's.", "HSE06-D3(BJ)'s exact exchange is on VASP's coarser grid (PRECFOCK = Fast). "], "states": {"about": "All of these are r²SCAN+rVV10's, unless a key names another method. An atom's number is its place in the cell, and a bonded neighbour is any atom within about 1.3 times the sum of the covalent radii, which at a saddle can be a mere contact. Energies count from the surface before the step, with any arriving gas far away. An imaginary wavenumber is from DFT's curvature along a direction that the optimiser's model gave, so its size is roughly a lower limit. Stiff vibrations are the harmonic ones above 1300 cm⁻¹, of the atoms around the reacting bonds alone. A slab's gap and edges are those of the whole thin slab at its k-points, surface states and underside included, so they aren't the material's own. Where a molecule has no bound empty level, its LUMO is a state of its box. The dipole is the whole cell's, and is positive where its positive end is on top. Bader's charges are from VASP's smooth valence density, in basins that critic2 found, and in tests lay up to 0.23 e from those of our DFT code (about 6% of Si's, and 10% of H's). Bader's charges are left out where their basins were doubtful, and on a slab with covalent bonds between like atoms, where their signs can mislead. Hirshfeld's are on another scale, and are usually several times smaller. ", "in_order": [{"state": "the surface before the step", "is": "a minimum", "lengths_Å": {"Mg112–C113": 2.34, "Mg112–C114": 2.32, "Mg112–C115": 2.32, "Mg112–C116": 2.32, "Mg112–C117": 2.34}, "bonded_neighbours_Å": {"Mg112": "O98 1.90, O104 2.09, C115 2.32, C114 2.32, C116 2.32, C113 2.34, C117 2.34", "C113": "H118 1.08, C117 1.42, C114 1.42, Mg112 2.34", "C114": "H119 1.08, C115 1.42, C113 1.42, Mg112 2.32", "C115": "H120 1.08, C116 1.42, C114 1.42, Mg112 2.32", "C116": "H121 1.08, C115 1.42, C117 1.42, Mg112 2.32", "C117": "H122 1.08, C113 1.42, C116 1.42, Mg112 2.34"}, "hirshfeld_charges_e": {"Mg112": 0.51, "C113": -0.1, "C114": -0.09, "C115": -0.09, "C116": -0.09, "C117": -0.1}, "gap_eV": {"r²SCAN+rVV10": 4.19, "HSE06-D3(BJ)": 4.8}, "band_edges_from_the_vacuum_eV": {"r²SCAN+rVV10": {"highest_filled": -5.92, "lowest_empty": -1.74}, "HSE06-D3(BJ)": {"highest_filled": -6.37, "lowest_empty": -1.57}}, "dipole_e_Å": -0.12}, {"state": "the arriving gas", "is": "a molecule of H₂", "lengths_Å": {"H123–H124": 0.74}, "stiff_vibrations_per_cm": [4388], "bonded_neighbours_Å": {"H123": "H124 0.74", "H124": "H123 0.74"}, "bader_charges_e": {"H123": 0.0, "H124": 0.0}, "hirshfeld_charges_e": {"H123": 0.0, "H124": 0.0}, "homo_lumo_gap_eV": {"r²SCAN+rVV10": 10.86, "HSE06-D3(BJ)": 11.46}}, {"state": "the path's start", "is": "a minimum", "energy_eV": -0.08, "lengths_Å": {"H124–C114": 2.85, "Mg112–H123": 2.57, "H123–H124": 0.75, "Mg112–C113": 2.34, "Mg112–C114": 2.34, "Mg112–C115": 2.33, "Mg112–C116": 2.33, "Mg112–C117": 2.33}, "bonded_neighbours_Å": {"Mg112": "O98 1.90, O104 2.11, C115 2.33, C116 2.33, C117 2.33, C114 2.34, C113 2.34", "C113": "H118 1.08, C114 1.42, C117 1.42, Mg112 2.34", "C114": "H119 1.08, C113 1.42, C115 1.42, Mg112 2.34", "C115": "H120 1.08, C116 1.42, C114 1.42, Mg112 2.33", "C116": "H121 1.08, C117 1.42, C115 1.42, Mg112 2.33", "C117": "H122 1.08, C116 1.42, C113 1.42, Mg112 2.33", "H123": "H124 0.75", "H124": "H123 0.75"}, "bader_charges_e": {"Mg112": 1.68, "C113": -0.29, "C114": -0.16, "C115": -0.15, "C116": -0.18, "C117": -0.12, "H123": 0.03, "H124": -0.04, "sum over the atoms from the gas": -0.01}, "hirshfeld_charges_e": {"Mg112": 0.48, "C113": -0.1, "C114": -0.1, "C115": -0.1, "C116": -0.09, "C117": -0.09, "H123": 0.01, "H124": 0.01}, "gap_eV": {"r²SCAN+rVV10": 4.18, "HSE06-D3(BJ)": 4.81}, "dipole_e_Å": -0.12}, {"state": "the saddle", "is": "a saddle", "energy_eV": 1.07, "lengths_Å": {"H124–C114": 1.33, "Mg112–H123": 1.84, "H123–H124": 1.16, "Mg112–C113": 2.73, "Mg112–C114": 3.03, "Mg112–C115": 3.03, "Mg112–C116": 2.57, "Mg112–C117": 2.35}, "angles_deg": {"H123–H124–C114": 166, "Mg112–C114–H124": 43, "H124–H123–Mg112": 95, "C113–Mg112–H123": 77, "C114–Mg112–H123": 55, "C115–Mg112–H123": 67, "C116–Mg112–H123": 94, "C117–Mg112–H123": 103}, "imaginary_wavenumber_per_cm": 835, "bonded_neighbours_Å": {"Mg112": "H123 1.84, O98 1.86, O104 2.10, C117 2.35, C116 2.57", "C113": "H118 1.08, C117 1.39, C114 1.45", "C114": "H119 1.08, H124 1.33, C113 1.45, C115 1.45", "C115": "H120 1.08, C116 1.38, C114 1.45", "C116": "H121 1.08, C115 1.38, C117 1.45, Mg112 2.57", "C117": "H122 1.09, C113 1.39, C116 1.45, Mg112 2.35", "H123": "Mg112 1.84", "H124": "C114 1.33"}, "hirshfeld_charges_e": {"Mg112": 0.46, "C113": -0.04, "C114": -0.08, "C115": -0.04, "C116": -0.06, "C117": -0.08, "H123": -0.13, "H124": 0.03}, "gap_eV": {"r²SCAN+rVV10": 4.47, "HSE06-D3(BJ)": 5.22}, "dipole_e_Å": 0.24}, {"state": "the path's end", "is": "a minimum", "energy_eV": 0.68, "lengths_Å": {"H124–C114": 1.1, "Mg112–H123": 1.75, "H123–H124": 2.64, "Mg112–C113": 2.67, "Mg112–C114": 3.22, "Mg112–C115": 3.31, "Mg112–C116": 2.94, "Mg112–C117": 2.52}, "bonded_neighbours_Å": {"Mg112": "H123 1.75, O98 1.86, O104 2.11, C117 2.52, C113 2.67", "C113": "H118 1.08, C117 1.36, C114 1.50, Mg112 2.67", "C114": "H124 1.10, H119 1.10, C115 1.49, C113 1.50", "C115": "H120 1.08, C116 1.35, C114 1.49", "C116": "H121 1.08, C115 1.35, C117 1.46", "C117": "H122 1.09, C113 1.36, C116 1.46, Mg112 2.52", "H123": "Mg112 1.75", "H124": "C114 1.10"}, "hirshfeld_charges_e": {"Mg112": 0.43, "C113": -0.03, "C114": -0.06, "C115": -0.03, "C116": -0.03, "C117": -0.03, "H123": -0.22, "H124": 0.06}, "gap_eV": {"r²SCAN+rVV10": 3.99, "HSE06-D3(BJ)": 4.94}, "dipole_e_Å": 0.55}, {"state": "the surface after the step", "is": "a minimum", "lengths_Å": {"Mg112–H123": 1.74}, "stiff_vibrations_per_cm": [1518], "bonded_neighbours_Å": {"Mg112": "H123 1.74, O98 1.85, O104 2.10, O78 2.31", "H123": "Mg112 1.74"}, "bader_charges_e": {"Mg112": 1.64, "H123": -0.69}, "hirshfeld_charges_e": {"Mg112": 0.51, "H123": -0.22}, "gap_eV": {"r²SCAN+rVV10": 5.25, "HSE06-D3(BJ)": 6.01}, "band_edges_from_the_vacuum_eV": {"r²SCAN+rVV10": {"highest_filled": -6.91, "lowest_empty": -1.66}, "HSE06-D3(BJ)": {"highest_filled": -7.49, "lowest_empty": -1.48}}, "dipole_e_Å": -0.17, "other_bonds_since_the_reactants": "O78–Mg112 formed"}, {"state": "the leaving gas", "is": "a molecule of C₅H₆", "lengths_Å": {"H124–C114": 1.1}, "bonded_neighbours_Å": {"C113": "H118 1.08, C117 1.35, C114 1.50", "C114": "H124 1.10, H119 1.10, C115 1.50, C113 1.50", "C115": "H120 1.08, C116 1.35, C114 1.50", "C116": "H121 1.08, C115 1.35, C117 1.46", "C117": "H122 1.08, C113 1.35, C116 1.46", "H124": "C114 1.10"}, "hirshfeld_charges_e": {"C113": -0.05, "C114": -0.07, "C115": -0.05, "C116": -0.06, "C117": -0.06, "H124": 0.06}, "homo_lumo_gap_eV": {"r²SCAN+rVV10": 4.14, "HSE06-D3(BJ)": 4.99}}]}, "structures": {"about": "Positions in Å of the reacting groups and the atoms that hold them, with the vacuum along +z. The slab is periodic in its plane, so two bonded atoms may be printed a cell apart. The minima and saddles are r²SCAN+rVV10's.", "the path's start": "O98 1.49 11.57 13.74; O104 4.61 11.60 14.15; Mg112 2.78 11.14 15.07; C113 3.94 9.75 16.55; C114 3.46 10.85 17.29; C115 2.04 10.81 17.26; C116 1.65 9.68 16.51; C117 2.83 9.02 16.06; H118 4.98 9.47 16.42; H119 4.06 11.58 17.82; H120 1.37 11.51 17.75; H121 0.64 9.38 16.29; H122 2.87 8.12 15.46; H123 2.87 13.69 15.38; H124 3.21 13.36 15.96", "the saddle": "O98 1.46 11.26 13.85; O104 4.67 11.52 14.12; Mg112 2.79 11.87 14.98; C113 3.96 11.72 17.44; C114 3.09 12.80 17.86; C115 1.74 12.28 17.79; C116 1.78 11.04 17.20; C117 3.16 10.68 16.98; H118 5.04 11.76 17.41; H119 3.41 13.60 18.51; H120 0.85 12.84 18.04; H121 0.93 10.43 16.93; H122 3.51 9.73 16.60; H123 2.85 13.62 15.53; H124 3.02 13.37 16.66", "the path's end": "O98 1.45 11.26 13.83; O104 4.68 11.54 14.14; Mg112 2.77 12.03 14.90; C113 3.55 10.73 17.10; C114 2.82 11.59 18.09; C115 1.38 11.29 17.81; C116 1.29 10.37 16.83; C117 2.64 10.00 16.40; H118 4.62 10.66 17.04; H119 3.10 11.31 19.11; H120 0.56 11.77 18.33; H121 0.38 9.97 16.39; H122 2.86 9.25 15.64; H123 2.66 13.64 15.58; H124 3.05 12.65 17.99"}, "run_times": ["search for the lowest product with the learned potential PET-MAD and D3(BJ), 2 runs (124 to 133 atoms): 511 to 857 s each on 16 vCPUs (AMD EPYC).", "first guesses at the step's saddles with the learned potential PET-MAD and D3(BJ), 2 runs (124 to 133 atoms): 413 to 649 s each on 16 vCPUs (AMD EPYC).", "relaxations with a learned potential, and not DFT, 3 runs (113 to 124 atoms): 9 to 38 s each on one shared H100.", "checks of the proposed structures with the learned potential PET-MAD and D3(BJ), 3 runs (124 to 133 atoms): 70 to 236 s each on 8 vCPUs (AMD EPYC).", "search for the step's paths with the learned potential PET-MAD and D3(BJ) (124 atoms): 3,210 s on 16 vCPUs (AMD EPYC).", "searches for saddles and their ends with a learned potential, and not DFT, 3 runs (124 atoms): 12 to 89 s each on one shared H100.", "single points of a molecule or a capped cluster in HSE06-D3(BJ), ωB97M-V, r²SCAN+rVV10, in a triple-zeta basis, in PySCF, 4 runs (23 to 25 atoms): 165 to 257 s each on 16 vCPUs (AMD EPYC, Intel Xeon).", "CCSD(T) of a molecule or a capped cluster in a triple-zeta basis, with MP2 in a quadruple-zeta one, in PySCF, 4 runs (23 to 25 atoms): 2,140 to 3,407 s each on 16 vCPUs (AMD EPYC, Intel Xeon).", "single points of a molecule or a capped cluster in HSE06-D3(BJ), ωB97M-V, r²SCAN+rVV10, in a triple-zeta basis, in PySCF, 3 runs (2 to 14 atoms): 5 to 68 s each on 8 vCPUs (AMD EPYC, Intel Xeon).", "CCSD(T) of a molecule or a capped cluster in a triple-zeta basis, with MP2 in a quadruple-zeta one, in PySCF, 3 runs (2 to 14 atoms): 5 to 185 s each on 8 vCPUs (AMD EPYC, Intel Xeon)."]}